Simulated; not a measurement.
{"formula": "Na4Cd3PaO8", "space_group": "R-3m", "property": "band gap", "method": {"name": "HSE06, without phonons or spin–orbit coupling", "program": "dft", "known_error": "In our tests HSE06 and r²SCAN disagreed on which magnets are half-metals, as on Co₂MnSi and Co₂FeSi, and we have no test of one spin's gap against measurement."}, "notes": ["HSE06 exaggerates a metal's splitting of the spins, and can make a half-metal of one that really has no such gap, or no moments.", "The calculation keeps the crystal's symmetry, so it could miss a gap that needs orbitals or charges to order, or atoms to pair.", "The remaining notes are on the crystal's structure and ground state.", "Few compounds of Pa have been made, so a missing competing phase is likelier than usual.", "Without a U, r²SCAN can turn an insulating oxide or halide with moments into a metal.", "r²SCAN can give a metal moments that are too large, or that the real one lacks, and can choose the wrong order."], "caution": "The crystal's structure or ground state is in some doubt; see the notes after the results.", "structure": {"cell": {"a": 6.667, "c": 16.617}, "sites": [["Na", "3a", 0, 0, 0], ["Na", "9e", 0.5, 0, 0], ["Cd", "9d", 0.5, 0, 0.5], ["Pa", "3b", 0, 0, 0.5], ["O", "6c", 0, 0, 0.2361], ["O", "18h", 0.1556, 0.8444, 0.5765]], "relaxed_in": "r²SCAN", "starting_structure": "a calculated one from the Alexandria database"}, "values": {"band_gap_eV": 0.0, "gap_of_one_spin_eV": 4.11, "sizes_of_the_largest_moments_within_atomic_spheres_μB": {"O": 0.32}}, "ground_state": {"method": "r²SCAN", "program": "dft", "energy_above_hull_meV_per_atom": 40, "band_gap_eV": 0.0, "band_gap_with_spin_orbit_eV": 0.0, "magnetic_order": "ferromagnetic", "kind_of_order_is_decided_in_this_method": false}, "notes_on_the_results": {"notes": ["It is a half-metal in HSE06: the majority spin has a gap of 4.11 eV, with the Fermi level about 0.6 eV above the gap's lower edge.", "In r²SCAN it is a half-metal too.", "The remaining notes are on the crystal's structure and ground state.", "The magnetic order is undecided, since the lowest states are too close to rank with confidence.", "The ground state's Fermi level lies about 0.2 eV below a gap of about 2.7 eV, with 1 hole between them for every 16 atoms.", "Spin–orbit coupling takes the ground state's density of states at the Fermi level from 0.23 to 0.30 per eV per atom."]}, "run_times": {"this_property": ["HSE06 single point with band energies (16 atoms, 4×4×4 k-mesh, bands at 5 k-points, spin-polarised): 3.1 min on 16 vCPUs (Intel Xeon).", "PBEsol+U single point, 2 runs (16 atoms, 16 k-points, spin-polarised): 13 s each on 4 vCPUs (Intel Xeon).", "HSE06 single point (16 atoms, 4×4×4 k-mesh, spin-polarised): 2.0 min on 16 vCPUs (Intel Xeon).", "Together these used 83 vCPU-minutes."]}}